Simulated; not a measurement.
{"property": "adsorption energy", "adsorbate": "NH3", "adsorbate_name": "ammonia", "adsorbate_formula": "H3N", "surface": "bare MgO(100)", "series": ["Adsorption of the hydrides of C, N, O and F on bare MgO(100), changing the element", "Adsorption of the hydrides of group 15 on bare MgO(100), changing the element", "Adsorption of NHx on bare MgO(100), changing the number of H", "Adsorption of NH3 on bare oxides, changing the oxide"], "definition": "The energy of the slab with one adsorbate, less those of the relaxed clean slab and the free adsorbate, so that a negative one means binding. It has no zero-point, thermal or spin–orbit term.", "method": "Plane-wave PAW DFT, with a dipole correction and Gaussian smearing of 0.01 eV, extrapolated to none. r²SCAN+rVV10 relaxed the slabs at a cutoff of 570 eV with the Γ point. rev-vdW-DF2, RPBE-D3, HSE06-D3 and ωB97M-V are self-consistent single points on those structures, at 510 eV (570 for ωB97M-V). D3 is the dftd3 library's, with zero damping for RPBE and Becke–Johnson damping for HSE06. The free adsorbate is in a box, at Γ. The DFT code's cutoffs are the middle of a smooth edge, and its single points have its search for lower electronic states. The slab's runs have no spin, and that with the adsorbate was tested for a magnetic state.", "slab": "The slab was cut from the bulk crystal, with 3 planes, of which the lowest is held. Its back is bare and relaxed. Its cell has 48 Mg and 48 O, and one adsorbate on one side, which is 0.71 per nm².", "search": "The learned potential PET-MAD with D3 proposed poses from 80 starts and 48 further moves. DFT took a few steps in 6 trials, and went on to relax 3. The search was for the whole molecule, and didn't look for its reactions, whose products may lie much lower. Starts were put in contact, so a barrier may lie between the gas and a structure here.", "known_errors": "Against 25 measured energies of small molecules on bare MgO, TiO₂ and ZnO, r²SCAN+rVV10 passed our check. It missed them by 0.12 eV on average (20% of their mean), always binding too strongly, and changes between like cases by 0.08 eV (23%). The other methods' errors in the energies were 9% in rev-vdW-DF2, 17% in RPBE-D3, 24% in HSE06-D3 and 19% in ωB97M-V. In 76 adsorptions of molecules on silicon and, less often, its oxide and nitride, mostly weak ones, the mean differences from our values corrected to CCSD(T) were 8% (0.05 eV) for r²SCAN+rVV10, 10% for rev-vdW-DF2, 12% for ωB97M-V, 15% for RPBE-D3 and 17% for HSE06-D3. In 70 random cases, two searches that were at least as thorough as this one differed by over 0.05 eV in five (by up to 1.2 eV, or about 50%), and in a sixth only one of them found a minimum with the molecule whole. So a lower structure is missed in a few per cent or more. In 25 cases, 1.3 to 2 times the area moved the energy by 0.02 eV on average (1%), and 0.19 at most. In 27 cases on nine crystalline faces, a slab half as thick again moved it by 0.01 eV on average (1%) and 0.08 at most, but on rutile TiO₂(110) the thickness moved it by up to 0.3 eV (12%).", "adsorption_energy_eV": {"r²SCAN+rVV10": -0.67, "rev-vdW-DF2": -0.57, "RPBE-D3": -0.62, "HSE06-D3": -0.68, "ωB97M-V": -0.65}, "agreement": "The 5 functionals agree on the sign. They span 0.11 eV, or 16% of r²SCAN+rVV10's value.", "log10_of_the_desorption_rate_per_s": {"about": "Only an estimate, which takes the binding energy for the barrier. Its prefactor of 1e15 per second is assumed, and could be off by two or three powers of ten. Each 0.1 eV of error in the energy is about another, and r²SCAN+rVV10 mostly binds too strongly, so the true rate is probably higher, and may lie outside the range. A reaction may come first.", "150 °C": {"r²SCAN+rVV10": 7, "range_over_the_functionals": [7, 8]}, "300 °C": {"r²SCAN+rVV10": 9, "range_over_the_functionals": [9, 10]}}, "in_r²SCAN+rVV10": {"geometry": {"about": "A bond here is a distance within 0.4 Å of the sum of two covalent radii, or 0.3 Å with H.", "binding": "Its N is bonded to 1 Mg of the surface.", "bonds_to_the_surface": {"adsorbate N (which had bonds to 3 H) to surface Mg (which had bonds to 5 O)": {"ang": [2.23], "bond_index_ICOBI": [0.14]}}, "height_of_its_lowest_N_over_the_outermost_Mg_and_O_ang": 2.34, "its_most_changed_bonds_free_and_adsorbed_ang": {"N–H": [[1.013, 1.015], [1.013, 1.013], [1.013, 1.013]]}, "angles_free_and_adsorbed_deg": {"at its bonded N": [[106.4, 106.5, 106.5], [107.6, 107.7, 108.0]]}, "largest_move_in_the_slab_but_for_H_ang": {"Mg": 0.14}, "shortest_distance_to_its_periodic_images_ang": 10.28}, "parts_of_the_energy_eV": {"straining_the_slab": 0.09, "straining_the_adsorbate": 0.0, "joining_the_two_in_those_shapes": -0.76}, "rVV10's_term_within_the_whole_eV": -0.11, "bader_charges_e": {"net_on_the_adsorbate's_atoms": 0.0, "at_its_closest_bonds_before_and_after": {"adsorbate N (which had bonds to 3 H)": [-1.05, -1.14], "surface Mg (which had bonds to 5 O)": [1.74, 1.75]}}, "dipole_of_the_free_adsorbate_debye": 1.5, "shift_of_the_vacuum_level_on_adsorption_eV": -0.49, "vibrations": {"about": "Harmonic and unscaled. The slab is fixed but for atoms bonded to the adsorbate (unless 6.5 or more times as heavy as their partner), so some modes are partly the slab's. The zero-point change is with all of it fixed. The adsorbed list has only modes with over 12% of their kinetic energy on the adsorbate. Modes against the surface are rough, and those under 100 cm⁻¹ aren't listed.", "free_per_cm": [3594, 3594, 3467, 1668, 1667, 1039], "adsorbed_per_cm": [3592, 3578, 3452, 1664, 1642, 1106, 443, 438, 357, 300, 293, 194, 107], "change_of_zero_point_energy_on_adsorption_eV": 0.08}, "other_relaxed_structures": [{"binding": "Its N is near enough to the surface's Mg for a long or partial bond. It donates 1 hydrogen bond.", "closest_bonds": ["adsorbate N (which had bonds to 3 H) to surface Mg (which had bonds to 5 O), 2.65 Å"], "energy_from_the_same_zero_eV": -0.33}], "structure": {"about": "In Å, from the slab's nearest atom, with z along the outward normal.", "cell_ang": [[11.866, 0.0, 0.0], [0.0, 11.866, 0.0], [0.0, 0.0, 21.0]], "adsorbate": ["N -0.09 -0.07 2.23", "H 0.77 -0.32 2.69", "H -0.77 -0.80 2.43", "H -0.44 0.79 2.64"], "nearest_atoms_of_the_slab": ["Mg 0.00 0.00 0.00", "O -1.51 -1.51 -0.09", "O -1.51 1.49 -0.10", "O 1.49 -1.51 -0.10", "O 1.49 1.49 -0.10", "Mg -0.01 -2.97 -0.15", "Mg -2.98 0.00 -0.15", "Mg -0.01 2.96 -0.15", "Mg 2.96 -0.01 -0.15", "Mg -2.98 -2.98 -0.15"]}}, "orbital_levels_from_the_vacuum_eV": {"about": "A thin slab's edges differ from a thick crystal's, and may be those of either face. An empty level within 1.2 eV of the vacuum is left out.", "r²SCAN+rVV10": {"clean_slab_over_the_whole_zone": {"highest_filled": -5.45, "lowest_empty": -1.36}, "free_adsorbate": {"highest_filled": -6.49}, "with_the_adsorbate_on_the_mesh": {"highest_filled": -4.96, "shares_of_those_on_the_adsorbate": [0.0]}}, "HSE06": {"clean_slab_over_the_whole_zone": {"highest_filled": -6.1, "lowest_empty": -1.22}, "free_adsorbate": {"highest_filled": -7.36}, "with_the_adsorbate_on_the_mesh": {"highest_filled": -5.61, "shares_of_those_on_the_adsorbate": [0.0]}}}, "runs_below": "They are those on the slab with its adsorbate, and any that ran out of memory. The references' had like inputs, and are left out with their warnings. The first steps were stopped after six on purpose, which the DFT code can call a failure.", "run_times": ["search for poses with the learned potential PET-MAD-S 1.6.0 and D3 (100 atoms): 668 s on 16 vCPUs (AMD EPYC).", "r²SCAN+rVV10 first steps from several poses in the DFT code, 2 runs (100 atoms): 91 to 310 s each on 8 vCPUs (AMD EPYC).", "r²SCAN+rVV10 relaxation, 2 runs (100 atoms): 33 to 58 s each on 8 vCPUs (AMD EPYC).", "r²SCAN+rVV10 forces at displaced structures, for vibrations, in the DFT code (100 atoms): 566 s on 8 vCPUs (AMD EPYC).", "r²SCAN+rVV10 single point, 2 runs (100 atoms): 129 to 131 s each on 8 vCPUs (AMD EPYC).", "rev-vdW-DF2 and RPBE single points (100 atoms): 47 s on 8 vCPUs (AMD EPYC).", "HSE06 single point (100 atoms): 16 s on one H200.", "ωB97M-V single point (100 atoms): 20 s on one H200."]}